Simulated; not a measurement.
{"step": "Al(CH2CHCH2)(CH3)* → Al(CH2CHCH2)* + CH3*", "face": "NiAl(110)", "about": "Part of a network of reactions for the thermal atomic layer deposition of NiAl on itself. The slab was cut from the crystal at rev-vdW-DF2's lattice (a = 2.881 Å), and is 6.2 Å thick, with its lowest 50% of atoms held and Al and Ni outermost. In rev-vdW-DF2 it had the lowest surface energy of 8 endings of 5 low-index faces that aren't polar, each in its smallest cell, at chemical potentials midway between those of the film's equilibria with its two neighbouring solids. In rev-vdW-DF2's tests of this slab with Cl, CO and an adatom, a finer k-mesh than the energies' moved an energy of adsorption by up to 0.02 eV (1.2%), a wider cell (where the site was the same) by 0.01 eV (1.1%), and more held layers by 0.04 eV (2.9%), where the percentages are of those energies' mean size.", "method": "Plane-wave PAW DFT in our DFT code. rev-vdW-DF2 made the structures and vibrations, from starts that learned potentials proposed, and r²SCAN+rVV10, optB88-vdW and RPBE are single points on those structures. optB88-vdW is close kin to rev-vdW-DF2, so their agreement shows little, and RPBE has no dispersion, so it binds large fragments too weakly. A star marks what is adsorbed. Each fragment is alone in its cell on a clean face, where a film that grows is crowded and rough. Energies are electronic, with no zero-point energy unless they say so. The slab is Al32Ni32, with its lowest 32 atoms held, in a cell of 0.94 nm² by 25 Å, with a dipole correction. Its k-mesh is 2×2 shifted for structures and 3×3 for energies, which are extrapolated from a Gaussian smearing of 0.2 eV. Each energy had a search for lower electronic states. rev-vdW-DF2's also tested for a magnet, and the other methods have spin only where it found one. Wavenumbers are with the slab held still, so by the reduced mass the stretch of a bond to one of its atoms is too low, by up to about half where that atom is much the lighter. Reactants and products are each at their lowest found, and apart, from runs that aren't among those timed here. Atoms count as bonded within 1.22 times the sum of their covalent radii plus 0.1 Å, and hollows of different stacking aren't told apart.", "search": "The learned potential PET-MAD began 18 scans and 40 guesses with the bonds half made, and refined the lowest, which it also tried at 24 other places. Another learned potential climbed from 32 copies of the lowest tops. DFT tried 4 of the lowest paths, and a lower one may exist. Moves between sites and conformers are taken to be faster than the step. One calculator jumped between all these structures, which is the likely cause of any warning on its trajectory's energy.", "known_errors": ["Against 15 barriers of small molecules on Ru, Rh, Ir and NiAl, derived from measurements (three are those of functionals that match molecular beams, one of them RPBE), the mean absolute error was 0.41 eV (46% of the mean size) in rev-vdW-DF2, 0.50 (55%) in r²SCAN+rVV10, 0.35 (39%) in optB88-vdW and 0.16 (18%) in RPBE. On average rev-vdW-DF2 put the 7 from the gas 0.56 eV (77%) too low, the 5 splittings on the surface 0.29 eV (31%) too low and the 3 recombinations 0.28 eV (22%) too high. In rev-vdW-DF2, 29 differences between them of over 0.2 eV (0.87 on average) were 58% off, and 86% had the right sign. So rev-vdW-DF2 missed our pass mark (0.2 eV and 25%, with differences under 50% off and 85% right in sign). RPBE met it. Trends between faces are barely tested. No measured case had a halogen, a precursor or a large ligand, or was on Mo or a silicide.", "In all 26 whole reactions that were checked against tabulated enthalpies (of metal halides, carbonyls and RuO₄), all four methods put the way from the gaseous precursor to the film too far uphill, by a mean 1.6 to 1.9 eV a molecule (47% to 57% of the mean size). Their spread doesn't show this error, and how it's shared among the steps is unknown.", "A random 162 steps were searched again on PET-MAD alone, about three times as hard and from another seed. In rev-vdW-DF2 its top was over 0.1 eV lower (about 14% of a typical barrier) in 24, and that much higher in 11. Only 10 of the lower ones were converged saddles that lead to the products, and those were at most 0.5 eV lower.", "As a test of the program alone, VASP made r²SCAN+rVV10 single points on the same structures for 1099 steps of smaller fragments without spin. Its barriers differed from our DFT code's by a mean 0.004 eV (0.6% of their mean size), and by at most 0.03."], "outcome": "The top is a saddle that was converged on DFT's forces, with a negative curvature along its mode. DFT relaxations from its two sides gave the structures before and after it. Those could stop at 0.05 eV/Å, so either may be a shelf and no true minimum.", "top_above_the_reactants_eV": {"rev-vdW-DF2": 0.67, "r²SCAN+rVV10": 0.65, "optB88-vdW": 0.7, "RPBE": 0.68, "range": "0.05 eV, 7% of their mean size (0.05 eV without RPBE)"}, "reaction_energy_eV": {"rev-vdW-DF2": 0.51, "r²SCAN+rVV10": 0.37, "optB88-vdW": 0.61, "RPBE": 0.53, "range": "0.24 eV, 48% of their mean size (0.24 eV without RPBE)", "signs": "agree"}, "rates": {"about": "By transition-state theory, at kT/h over the highest in free energy of the top and the two sides, with no tunnelling, diffusion or count of equivalent paths. Where two fragments meet, a constant is per site, and is to be multiplied by both coverages. The adsorbate's atoms vibrate harmonically on a rigid slab, with imaginary modes and those under 50 cm⁻¹ raised to that, which understates the entropy of what is loosely bound.", "°C": [200, 300, 400], "forward": {"rev-vdW-DF2_zero_point_change_to_the_top_eV": -0.03, "rev-vdW-DF2_prefactor_over_the_top_at_300_°C_per_s": "3.6e+12", "log10_rate_constant_per_s": {"rev-vdW-DF2": [5.6, 6.9, 7.7], "r²SCAN+rVV10": [5.9, 7.1, 7.9], "optB88-vdW": [5.4, 6.7, 7.6], "RPBE": [5.6, 6.8, 7.7], "range": [0.5, 0.4, 0.3], "range_without_RPBE": [0.5, 0.4, 0.3]}}, "backward": {"rev-vdW-DF2_zero_point_change_to_the_top_eV": -0.01, "rev-vdW-DF2_prefactor_over_the_top_at_300_°C_per_s": "7.3e+12", "log10_rate_constant_per_s": {"rev-vdW-DF2": [11.1, 11.5, 11.7], "r²SCAN+rVV10": [9.9, 10.5, 10.8], "optB88-vdW": [12.0, 12.1, 12.3], "RPBE": [11.3, 11.6, 11.8], "range": [2.1, 1.6, 1.5], "range_without_RPBE": [2.1, 1.6, 1.5]}}}, "in_rev-vdW-DF2": {"apart": {"Al(CH2CHCH2)(CH3)*": "Al to 2 Al and 2 Ni; C to 1 Al", "Al(CH2CHCH2)*": "Al to 2 Al and 2 Ni", "CH3*": "C to 1 Al and 2 Ni"}, "along_the_path": {"before": {"eV_against_the_top_on_the_structures_mesh": -0.6, "parting_Al1–C10_Å": 1.98, "bonded": "Al to 2 Al and 2 Ni; C to 1 Ni"}, "top": {"eV_against_the_top_on_the_structures_mesh": 0.0, "parting_Al1–C10_Å": 2.99, "bonded": "Al to 2 Al and 2 Ni; C to 1 Al"}, "after": {"eV_against_the_top_on_the_structures_mesh": -0.02, "parting_Al1–C10_Å": 3.23, "bonded": "Al to 2 Al and 2 Ni; C to 1 Al and 1 Ni"}}, "at_the_top": {"bonds_to_the_slab_Å": {"Al1–Ni(s)": [2.36, 2.37], "Al1–Al(s)": [2.73, 2.79], "C10–Al(s)": [2.09]}, "own_bonds_Å": {"C2–C5": 1.35, "Al1–C7": 1.99, "C5–C7": 1.49}, "bader_charge_e": 0.19, "bader_charges_e": {"Al1": 1.56, "C2": -0.08, "C5": -0.07, "C7": -0.64, "C10": -0.67}, "work_function_eV": {"clean": 4.89, "with_it": 4.31}, "d_band_centre_of_the_bonded_atoms_when_clean_eV": -1.53, "largest_move_of_a_slab_atom_Å": 0.15, "wavenumbers_cm-1": "70i 34 57 74 79 123 146 160 214 254 260 381 404 556 570 601 642 693 867 917 962 982 999 1163 1175 1282 1342 1366 1381 1409 1593 2730 2902 2963 2980 3020 3036 3037 3131", "structure_Å": "Al1 0.00 0.00 1.76; C2 -2.78 0.77 3.42; H3 -3.07 -0.28 3.39; H4 -3.57 1.51 3.29; C5 -1.50 1.14 3.61; H6 -1.26 2.21 3.61; C7 -0.34 0.21 3.70; H8 0.52 0.64 4.24; H9 -0.60 -0.77 4.12; C10 2.64 -1.40 1.96; H11 2.43 -0.55 2.64; H12 2.34 -2.34 2.44; H13 3.76 -1.43 1.92; Al(s) -1.77 1.18 -0.05; Al(s) 1.72 -1.29 0.08; Ni(s) 0.76 1.13 -0.16; Ni(s) -0.82 -1.18 -0.12"}}, "run_times": ["a search for a fragment's poses with the learned potential PET-MAD (77 atoms): 907 s on 16 vCPUs (AMD EPYC).", "a search for a step's saddles with the learned potential PET-MAD (77 atoms): 1,146 s on 16 vCPUs (AMD EPYC).", "rev-vdW-DF2 search for a saddle and its ends in our DFT code, with the learned potential PET-MAD choosing the steps, 2 runs (77 atoms): 436 to 618 s each on 16 vCPUs (AMD EPYC).", "rev-vdW-DF2 relaxation of a slab in our DFT code (64 atoms): 23 s on 16 vCPUs (AMD EPYC).", "rev-vdW-DF2 single point on a slab in our DFT code, with a search for lower electronic states, 3 runs (64 to 77 atoms): 12 to 186 s each on 16 vCPUs (AMD EPYC).", "r²SCAN+rVV10 single point on a slab in our DFT code, with a search for lower electronic states, 2 runs (64 to 77 atoms): 68 to 104 s each on 16 vCPUs (AMD EPYC).", "optB88-vdW single point on a slab in our DFT code, with a search for lower electronic states, 2 runs (64 to 77 atoms): 25 to 43 s each on 16 vCPUs (AMD EPYC).", "RPBE single point on a slab in our DFT code, with a search for lower electronic states, 2 runs (64 to 77 atoms): 17 to 35 s each on 16 vCPUs (AMD EPYC).", "searches for saddles and their ends with a learned potential, and not DFT (77 atoms): 24 s on one shared H100.", "rev-vdW-DF2 force constants of an adsorbate by finite differences in our DFT code, 3 runs (77 atoms): 272 to 336 s each on 16 vCPUs (AMD EPYC)."]}